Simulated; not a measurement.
{"formula": "YNi2Sn", "space_group": "Fm-3m", "property": "Mössbauer parameters", "of": {"nucleus": "119Sn"}, "method": {"name": "r²SCAN", "program": "dft", "known_error": "In our tests its isomer shifts missed 27 measured ones by 0.12 mm/s on average, and its splittings were typically a quarter off, and too large for tin(II)."}, "notes": ["The parameters are for atoms at rest. Velocities are for the γ ray of 23.87 keV.", "The isomer shift is against CaSnO₃ or SnO₂, from the density at the nucleus by a straight line that is fitted to the measured shifts of 27 sites. How well it ranks similar crystals hasn't been tested.", "The values leave out spin–orbit coupling."], "caution": "The crystal's structure or ground state is in some doubt; see the notes after the results.", "structure": {"cell": {"a": 6.441}, "sites": [["Y", "4a", 0, 0, 0], ["Ni", "8c", 0.25, 0.25, 0.25], ["Sn", "4b", 0.5, 0.5, 0.5]], "relaxed_in": "r²SCAN", "starting_structure": "a guess, made by putting other elements into a known structure and scaling its cell"}, "values": {"sites": {"Sn": {"isomer_shift_mm_per_s": 1.42, "quadrupole_splitting_mm_per_s": 0}}}, "ground_state": {"method": "r²SCAN", "program": "dft", "energy_above_hull_meV_per_atom": 109, "magnetic_order": "none"}, "notes_on_the_results": {"notes": ["By Löwdin's projections, Sn's valence shell holds 1.32 s and 3.20 p electrons. These counts move charge from anions to cations, so they compare only between sites with like neighbours, and to about 0.03 electron. In a few test crystals an s electron was worth about +3.6 mm/s of shift, and a p electron −0.4.", "The remaining notes are on the crystal's structure and ground state.", "Another structure of this formula, one built by analogy with a form of YPt₂Sn, in space group P6_3/mmc, lies 79 meV per atom below the crystal."]}, "run_times": {"this_property": ["r²SCAN single point with electric field gradients, 2 runs (4 atoms): 15 s (18×18×18 k-mesh) and 52 s (25×25×25 k-mesh) on 4 vCPUs (Intel Xeon).", "r²SCAN single point (4 atoms, 15×15×15 k-mesh): 21 s on 4 vCPUs (Intel Xeon).", "Together these used 5.9 vCPU-minutes."]}}